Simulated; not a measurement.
{"formula": "LiMnScCl6", "space_group": "P-31c", "property": "magnetic ordering temperature, exchange couplings and magnons", "method": {"name": "r²SCAN+U (U = 1.7 eV on Mn) fit to collinear orders' energies, with a classical Monte Carlo", "program": "The DFT code and UppASD 6.0.2", "known_error": "On oxides and fluorides with a U it was mostly too low, and came within a quarter of the measured ordering temperature for 7 of 9 in our first test but only 1 of 11 in a second, where it gave 0.1 to 2 times the measured one, and it was far too high for a ferromagnetic iodide."}, "notes": ["These values belong to the calculated collinear order, which may well not be the real one, and another order would have others.", "The couplings are from the energies of collinear orders, with the relaxed crystal held. 10 runs were made, in cells of up to 36 atoms. The k-meshes have 12 to 32 points.", "The model leaves out anisotropy, which can hold a collinear order against a small gain.", "The Curie–Weiss temperature is much rougher than an ordering temperature, and can have the wrong sign where couplings compete.", "A coupling's neighbours are the number of such pairs that an atom of its first site has, on average.", "With the same couplings, quantum spins S would have mean-field and Curie–Weiss temperatures (S + 1)/S times as large as these classical ones.", "With a U the couplings and magnons may still be too strong. Classical spins order too low, which can hide that in the temperature.", "The remaining notes are on the crystal's structure and ground state.", "In our tests on five chlorides and bromides, the gap in r²SCAN with a U was up to 1.5 eV too narrow.", "r²SCAN+U can choose the wrong magnetic order, or give one to a crystal that really has none."], "caution": "Some of these results are doubtful; see the notes after them.", "structure": {"cell": {"a": 6.285, "c": 11.455}, "sites": [["Li", "2c", "1/3", "2/3", 0.25], ["Mn", "2b", 0, 0, 0], ["Sc", "2d", "2/3", "1/3", 0.25], ["Cl", "12i", 0.0062, 0.3407, 0.6263]], "relaxed_in": "r²SCAN+U (U = 1.7 eV on Mn)", "starting_structure": "a calculated one from the Alexandria database"}, "values": {"neel_temperature_K": null, "mean_field_temperature_K": null, "curie_weiss_temperature_K": -4.5, "model_keeps_the_order": false, "magnon_bandwidth_meV": null, "mean_spins_with_what_they_induce_μB": {"Mn": 5.0}, "chief_couplings": [{"pair": "Mn–Mn", "distance_Å": 5.73, "neighbours": 2, "spins": "opposed", "J_meV": -0.03}, {"pair": "Mn–Mn", "distance_Å": 6.29, "neighbours": 6, "spins": "parallel", "J_meV": -0.02}, {"pair": "Mn–Mn", "distance_Å": 8.5, "neighbours": 6, "spins": "opposed", "J_meV": -0.16}]}, "ground_state": {"method": "r²SCAN+U", "program": "dft", "energy_above_hull_meV_per_atom": 30, "magnetic_order": "antiferromagnetic"}, "notes_on_the_results": {"notes": ["They are fitted to E = −Σ J e·e over pairs of unit vectors, so a positive J favours parallel spins. There are 3 couplings, out to 8.5 Å, which take in those of longer bonds. The fit has no separate term for one bond within that reach, at 8.50 Å, so its coupling is either missing or taken in by others. The fit misses the energies by 0.00 meV per spin, where those energies span 1.1 meV per spin.", "All of one atom's couplings add up to: Mn +0.93 meV. In such a sum each counts as positive where it favours this order. In the model, parallel spins lie 1.1 meV per spin above this order, with the structure held.", "Cooled in UppASD, the model ends in a spiral or canted state, 0.04 meV per spin below this order. That gain is 8.0% of the cooled state's energy. In that state the Mn–Mn pairs at 5.73 Å that are opposed in this order have a mean cosine of +0.50, and the Mn–Mn pairs at 6.29 Å that are parallel in this order have a mean cosine of −0.50.", "In a classical Monte Carlo (UppASD) the cooled state orders at 2.9 K, against 3.9 K in mean field. Since that state isn't the collinear order that was calculated, neither of its temperatures is given as a value. The order's stiffness depends on distant couplings, which stand in for all longer ones, so the Monte Carlo's figure is rough."]}, "run_times": {"this_property": ["r²SCAN+U single point, 2 runs (18 atoms, 32 k-points, spin-polarised): 18 to 21 s each on 4 vCPUs (Intel Xeon).", "r²SCAN+U single point, 8 runs (36 atoms, spin-polarised): from 15 s to 25 s (both of those: 12 k-points) on 16 vCPUs (Intel Xeon), summing to 2.5 min.", "UppASD, classical Heisenberg Monte Carlo temperature scan with the model's ground state (2 spins and 14 couplings per cell, supercells of some thousands of spins): 26 s on 16 vCPUs (AMD EPYC).", "Together these used 50 vCPU-minutes."]}}